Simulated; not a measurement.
{"title": "The resistivity that dilute Re adds to TiSi2", "method": "Plane-wave PAW DFT in our DFT code, at 570 eV with a Fermi–Dirac smearing of 0.1 eV. In a small cell of 96 sites, r²SCAN relaxed each defect from one or more shaken starts with no symmetry, and the lowest end was searched for lower electronic and magnetic states in each functional but LAK, which is run without spin, and only where r²SCAN finds no moment. A moment that gains under 0.01 eV is dropped. That form, and up to two within 0.2 eV of it, were then relaxed with their symmetry held in a large cell of 192 sites at the crystal's own lattice, which chose between them. The resistivity is that of a lone defect in the infinite metal, to all orders in the large cell's self-consistent potential (on 3×3×3 k-points), and is averaged over its equivalent sites and orientations. One at.% is one defect for each 100 of the crystal's atoms. PBEsol, RPBE and LAK take the same structure, scaled to their own volume of the crystal. It's the cold, dilute limit, with no phonons, clusters or Kondo effect, and with no spin–orbit coupling unless that is named.", "our tests": "In our r²SCAN tests on about ten symmetric defects in six good metals, a denser mesh or a smearing of 0.04 eV changed the resistivity by at most 2%, and a cell of half the size by at most 4% (or 5% for one very weak scatterer). On 28 impurities' places, about twice as many fresh starts of the same kinds found nothing lower by more than about 0.01 eV, but other kinds of start often did. The functionals' spread is no bound on the error. Where H, B, C, N, O, F, P, S, Cl or Ar stands for a host atom, it was also searched from farther off that site. That found a lower form or pair at about one site in five, as their records say. Other guests had that search only in a few roomy hosts. About 600 of the searched sites also had a wider search in VASP, which led to a still lower form or pair at about 4% of them, so some of the rest probably have one too.", "lab check": "This method passed its lab check on elemental metals. The main method differed from the measured residual resistivities of 67 solutes and vacancies, in 12 elemental metals, by 30% on average, where our limit for passing is 35%. The 6 vacancies were off by a factor of 1.6 on average (5 too high), and the 12 solutes in cobalt by a factor of 1.6 on average (11 too low). The worst was a magnetic solute, too low by a factor of 4.9 in r²SCAN, but within a quarter in three other functionals. The main method differed from 6 less certain values, among them Ru's only two, by a factor of 2.3 on average. We found no measurement for Rh, Ir or a compound.", "host": {"formula": "TiSi2", "structure": "C54", "space group": "Fddd (70)", "a, b and c in r²SCAN, Å": [4.779, 8.229, 8.523]}, "defects": [{"defect": "Re on the Ti site", "the added resistivity in the dilute limit, in µΩ·cm per at.%, as a mean over directions": {"r²SCAN": 12.2, "PBEsol": 11.8, "RPBE": 12.2, "LAK": 12.3}, "the methods' range, as % of their mean": 4, "that resistivity along each axis, in r²SCAN": {"a": 11.6, "b": 12.2, "c": 13.0}, "that resistivity from the small cell, in r²SCAN": {"relaxed": 12.3, "with the host's atoms left on their sites": 12.2, "relaxed, with spin–orbit coupling": 12.3}, "the relaxed defect, in r²SCAN": {"nearest atoms' distances from it, Å (and those of their sites in the perfect crystal)": ["4 Si at 2.54 (2.55)", "4 Si at 2.75 (2.74)", "2 Si at 2.77 (2.78)"], "largest move of a host atom, Å": 0.05, "swelling of the crystal at a fixed number of sites, Å³, from the stress": -5.8, "Bader charge, e": -0.6, "host atoms' median Bader charges, e": {"Ti": 1.25, "Si": -0.62}}, "search": {"starts": 1}}, {"defect": "Re on the Si site", "the added resistivity in the dilute limit, in µΩ·cm per at.%, as a mean over directions": {"r²SCAN": 27.7, "PBEsol": 28.2, "RPBE": 28.2, "LAK": 26.5}, "the methods' range, as % of their mean": 6, "that resistivity along each axis, in r²SCAN": {"a": 27.2, "b": 25.0, "c": 30.7}, "that resistivity from the small cell, in r²SCAN": {"relaxed": 27.6, "with the host's atoms left on their sites": 28.2, "relaxed, with spin–orbit coupling": 27.4}, "the relaxed defect, in r²SCAN": {"nearest atoms' distances from it, Å (and those of their sites in the perfect crystal)": ["2 Ti at 2.56 (2.48)", "2 Si at 2.57 (2.60)", "1 Ti at 2.57 (2.51)", "2 Si at 2.65 (2.66)", "1 Si at 2.78 (2.94)", "2 Ti at 2.85 (2.88)", "2 Si at 2.99 (3.03)"], "largest move of a host atom, Å": 0.16, "distance from the site's middle, Å": 0.27, "swelling of the crystal at a fixed number of sites, Å³, from the stress": 4.1, "Bader charge, e": -0.88, "host atoms' median Bader charges, e": {"Ti": 1.25, "Si": -0.63}}, "search": {"starts": 1}, "doubts": ["Some of these results are doubtful; see the notes after them."], "notes_on_the_results": {"doubts": ["In r²SCAN it lies 0.4 eV above two separate defects, Re on the Ti site and Ti on the Si site, so it's probably only metastable against parting into those."]}}], "where it sits": {"about": "Each place's energy over the lowest one's, in eV, with any host atom that it replaces returned to the crystal. Vibrations are left out, and this doesn't say how much dissolves. The energies depend on the host's chemical potentials, and are given at the two outer bounds, where one of its own point defects costs nothing. A compound that forms a second phase first can stop an eV or more short of either. A functional is left out if those defects lack it, or if in it they would form by themselves. A place that is lowest at both bounds is lowest at any composition, and otherwise these don't settle it.", "at the bound that is rich in Ti": {"on the Ti site": {"r²SCAN": 0.0, "PBEsol": 0.0, "RPBE": 0.0}, "on the Si site": {"r²SCAN": 0.38, "PBEsol": 0.35, "RPBE": 0.3}}, "at the bound that is rich in Si": {"on the Ti site": {"r²SCAN": 0.0, "PBEsol": 0.0, "RPBE": 0.0}, "on the Si site": {"r²SCAN": 5.87, "PBEsol": 5.64, "RPBE": 5.35}}, "halfway between those": {"on the Ti site": {"r²SCAN": 0.0, "PBEsol": 0.0, "RPBE": 0.0}, "on the Si site": {"r²SCAN": 3.13, "PBEsol": 3.0, "RPBE": 2.83}}}, "series": ["The resistivity of Re in place of an atom in conductors for wiring", "The resistivity of foreign atoms on the Ti site of TiSi2", "The resistivity of foreign atoms on the Si site of TiSi2"], "structures, in r²SCAN": {"crystal": {"primitive vectors, Å": [[2.3894, 4.1146, 0.0], [-2.3894, 4.1146, 0.0], [2.3894, 0.0, 4.2614]], "atoms, Å": ["Ti 1.1947 6.172 2.1307", "Ti 0 4.1146 0", "Si 1.1947 0.7206 2.1307", "Si 1.1947 3.394 2.1307", "Si 0 1.3367 0", "Si 0 6.8926 0"], "supercell, in primitive vectors": [[2, 0, 2], [-4, 2, 2], [2, -4, -2]]}, "Re on the Ti site": {"place in the crystal, Å": [1.195, 6.172, 2.131], "nearest atoms, from there": ["Re 0 0 0", "Si 1.2 -0.76 -2.108", "Si -1.2 0.76 -2.108", "Si 1.2 0.76 2.108", "Si -1.2 -0.76 2.108", "Si 2.399 -1.345 0.019", "Si 2.399 1.345 -0.019", "Si -2.399 -1.345 -0.019", "Si -2.399 1.345 0.019", "Si 0 2.769 0", "Si 0 -2.769 0", "Ti 1.193 2.061 -2.133", "Ti -1.193 -2.061 -2.133", "Ti 1.193 -2.061 2.133", "Ti -1.193 2.061 2.133", "Si -1.189 3.383 -2.137", "Si 1.189 3.383 2.137", "Si -1.189 -3.383 2.137", "Si 1.189 -3.383 -2.137", "Si -3.582 -0.718 -2.135", "Si -3.582 0.718 2.135", "Si 3.582 0.718 -2.135", "Si 3.582 -0.718 2.135", "Si -0.007 -1.334 -4.258", "Si 0.007 1.334 -4.258", "Si 0.007 -1.334 4.258", "Si -0.007 1.334 4.258"]}, "Re on the Si site": {"place in the crystal, Å": [1.195, 0.721, 2.131], "nearest atoms, from there": ["Re 0 -0.268 0", "Si -1.135 0.638 -2.125", "Si 1.135 0.638 2.125", "Si 0 2.513 0", "Ti -1.228 -0.7 2.207", "Ti 1.228 -0.7 -2.207", "Ti 2.382 1.306 0", "Ti -2.382 1.306 0", "Si 2.381 -1.427 -0.023", "Si -2.381 -1.427 0.023", "Ti 0 -2.84 0", "Si -1.168 -2.018 -2.12", "Si 1.168 -2.018 2.12", "Si -1.19 2.052 2.142", "Si 1.19 2.052 -2.142", "Ti -1.187 3.397 -2.126", "Ti 1.187 3.397 2.126", "Ti 3.584 -0.728 2.134", "Si -3.597 0.616 2.147", "Si 3.597 0.616 -2.147", "Ti -3.584 -0.728 -2.134", "Si -1.218 -3.519 2.156", "Si 1.218 -3.519 -2.156", "Ti -0.011 1.342 4.287", "Ti 0.011 1.342 -4.287", "Si 0.003 -1.439 4.289", "Si -0.003 -1.439 -4.289"]}}, "run_times": ["r²SCAN relaxation of the perfect crystal in our DFT code (6 atoms): 26 s on 8 vCPUs (AMD EPYC).", "r²SCAN relaxations from several starts, without symmetry, in our DFT code, 2 runs (96 atoms): 464 to 524 s each on 16 vCPUs (AMD EPYC).", "r²SCAN search for lower electronic states in our DFT code, 2 runs (96 atoms): 506 to 623 s each on 16 vCPUs (Intel Xeon, Intel Xeon 6975P-C).", "PBEsol stresses of the perfect crystal, for its volume, in our DFT code (6 atoms): 46 s on 8 vCPUs (AMD EPYC).", "PBEsol search for lower electronic states in our DFT code, 2 runs (96 atoms): 200 to 340 s each on 16 vCPUs (AMD EPYC, Intel Xeon Platinum 8488C).", "RPBE stresses of the perfect crystal, for its volume, in our DFT code (6 atoms): 32 s on 8 vCPUs (AMD EPYC).", "RPBE search for lower electronic states in our DFT code, 2 runs (96 atoms): 186 to 319 s each on 16 vCPUs (AMD EPYC, Intel Xeon).", "r²SCAN relaxation in our DFT code, 2 runs (192 atoms): 152 to 471 s each on 16 vCPUs (AMD EPYC, Intel Xeon 6975P-C).", "r²SCAN residual resistivity in our DFT code, 6 runs (96 to 192 atoms): 119 to 689 s each on 16 vCPUs (AMD EPYC, AMD EPYC 9755, Intel Xeon, Intel Xeon 6975P-C).", "PBEsol residual resistivity in our DFT code, 2 runs (192 atoms): 401 to 505 s each on 16 vCPUs (AMD EPYC 9755, Intel Xeon 6975P-C).", "RPBE residual resistivity in our DFT code, 2 runs (192 atoms): 275 to 277 s each on 16 vCPUs (AMD EPYC).", "LAK stresses of the perfect crystal, for its volume, in our DFT code (6 atoms): 49 s on 8 vCPUs (AMD EPYC).", "LAK residual resistivity in our DFT code, 2 runs (192 atoms): 325 to 520 s each on 16 vCPUs (AMD EPYC, AMD EPYC 9755).", "r²SCAN+SOC residual resistivity in our DFT code, in which at least one calculation stopped for want of memory, 2 runs: 430 to 796 s each on 16 vCPUs (AMD EPYC, Intel Xeon).", "r²SCAN+SOC residual resistivity in our DFT code, 2 runs (96 atoms): 45 to 47 s each on one H100.", "r²SCAN single point on the perfect supercell in our DFT code, 2 runs (96 to 192 atoms): 23 to 41 s each on 16 vCPUs (AMD EPYC).", "PBEsol single point on the perfect supercell in our DFT code (192 atoms): 27 s on 16 vCPUs (AMD EPYC).", "RPBE single point on the perfect supercell in our DFT code (192 atoms): 26 s on 16 vCPUs (AMD EPYC).", "r²SCAN stresses of the perfect crystal, for its volume, in our DFT code (6 atoms): 47 s on 8 vCPUs (AMD EPYC)."]}